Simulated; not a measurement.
{"formula": "C12H10Cl2N2O2", "space_group": "P-1", "property": "refractive index and optical absorption", "method": {"name": "r²SCAN+rVV10 by independent particles, moved to HSE06's gap, without excitons, local fields, phonons or spin–orbit coupling", "program": "dft", "known_error": "In our tests on three crystals of molecules or rare-gas atoms the refractive index was 6 to 9% too high, partly because their relaxed cells are denser than the measured ones."}, "notes": ["Local fields, which are strong in a molecule or a molecular ion, would lower the index most along its bonds, and can halve the birefringence, though they hardly changed a carbonate's.", "The onsets rest on HSE06's gap, which is too narrow in such crystals, and leave out excitons, which lower a real edge and so take back much of that error, or reverse it. In our two tests, that gap lay 0.3 and 0.4 eV above the measured edge of absorption.", "Coordinates of k are in the reciprocal axes of the conventional cell.", "The remaining notes are on the crystal's structure and ground state.", "In a crystal of molecules, the gap in r²SCAN+rVV10 was typically 35 to 45% narrower than by G₀W₀ in our tests."], "values": {"refractive_index_at_long_wavelengths": 1.76, "electronic_permittivity": 3.09, "refractive_index_at_589_nm": 1.8, "refractive_index_at_589_nm_by_polarisation": {"at 19° from b": 1.67, "at 46° from c": 1.84, "at 43° from a": 1.88}, "birefringence_at_long_wavelengths": 0.188, "birefringence_at_589_nm": 0.206, "abbe_number": 25, "onset_of_direct_absorption_at_1_per_μm_eV": 4.42, "onset_above_band_gap_eV": 0.03, "onset_of_direct_absorption_at_10_per_μm_eV": 4.86, "direct_absorption_at_589_nm_per_μm": 0, "efficiency_of_an_ideal_solar_cell_0.5_μm_thick_by_direct_absorption_percent": 0.0}, "structure": {"cell": {"a": 8.01, "b": 8.227, "c": 10.08, "alpha": 77.03, "beta": 84.35, "gamma": 67.74}, "sites": [["C", "2i", 0.0322, 0.2909, 0.4431], ["C", "2i", 0.0381, 0.1503, 0.1576], ["C", "2i", 0.0426, 0.7239, 0.0763], ["C", "2i", 0.0782, 0.811, 0.9485], ["C", "2i", 0.1072, 0.325, 0.8987], ["C", "2i", 0.188, 0.1991, 0.1346], ["C", "2i", 0.2225, 0.2857, 0.0052], ["C", "2i", 0.3006, 0.0624, 0.3558], ["C", "2i", 0.3517, 0.8522, 0.5442], ["C", "2i", 0.4199, 0.8903, 0.4099], ["C", "2i", 0.4245, 0.686, 0.6487], ["C", "2i", 0.4185, 0.2073, 0.6566], ["H", "2i", 0.0105, 0.0802, 0.2569], ["H", "2i", 0.0129, 0.3246, 0.543], ["H", "2i", 0.0712, 0.3905, 0.3703], ["H", "2i", 0.092, 0.7129, 0.5889], ["H", "2i", 0.1371, 0.3892, 0.7979], ["H", "2i", 0.1946, 0.85, 0.9314], ["H", "2i", 0.3497, 0.6999, 0.7444], ["H", "2i", 0.3958, 0.1378, 0.7605], ["H", "2i", 0.4165, 0.5719, 0.615], ["H", "2i", 0.4337, 0.3455, 0.3334], ["O", "2i", 0.3104, 0.1666, 0.2337], ["O", "2i", 0.3082, 0.3545, 0.6064], ["N", "2i", 0.1773, 0.1183, 0.4514], ["N", "2i", 0.2059, 0.9892, 0.5682], ["Cl", "2i", 0.1865, 0.6768, 0.2094], ["Cl", "2i", 0.4124, 0.3407, 0.9759]], "relaxed_in": "r²SCAN+rVV10", "starting_structure": "a measured one from the Crystallography Open Database"}, "ground_state": {"method": "r²SCAN+rVV10", "program": "dft", "energy_above_hull_meV_per_atom": 356, "magnetic_order": "none"}, "notes_on_the_results": {"notes": ["Every transition is moved up by 0.93 eV, which makes the least direct gap 4.39 eV, as in HSE06. That is also its band gap, to within 0.02 eV.", "The transition across r²SCAN+rVV10's least direct gap, at the zone-boundary point k = (0.5, 0.5, 0.5), is weak: its Kane energy 2|p|²/m is 0.08 eV, as a mean over polarisations. The first transition at that point whose mean Kane energy is 1 eV or more lies 0.47 eV higher.", "Some polarisation reaches 1 per μm at 4.39 eV, and at 4.83 eV all of them do, a spread of 0.43 eV. The first polarisation lies at 52° from a and the last at 55° from b, 42° apart.", "Up to 11 eV, the mean ε₂, smoothed by 0.1 eV, has peaks of 5.8 at 5.5 eV, 3.2 at 6.3 eV and 1.3 at 9.4 eV."]}, "run_times": {"this_property": ["HSE06 single point with band energies (56 atoms, 12 k-points, bands at 6 k-points): 55 s on 32 vCPUs (Intel Xeon).", "r²SCAN+rVV10 single point with independent-particle optics (56 atoms, 36 k-points, 235 bands, k·p interpolation between the k-points): 35 s on 16 vCPUs (AMD EPYC).", "r²SCAN+rVV10 single point with independent-particle optics (56 atoms, 36 k-points, 1 k-point for the optics, 80 empty bands): 44 s on 16 vCPUs (Intel Xeon).", "Together these used 50 vCPU-minutes."]}}